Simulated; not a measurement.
{"formula": "Rb3Y2ZrS6", "space_group": "C2/m", "property": "optical response and colour of a metal", "method": {"name": "r²SCAN+rVV10", "program": "dft", "known_error": "In our tests on 21 metals, its reflectance near 633 nm missed the measured one by 4 percentage points in the median, but by 19 to 28 in copper, TiN and AuAl₂, and in an earlier test by 38 in VN."}, "notes": ["The spectrum is that of independent particles, without local fields or spin–orbit coupling. The free electrons' damping isn't calculated, but taken as 0.1 eV. The transitions between bands are smeared by 0.1 eV, and their lifetimes, which would smooth peaks and dips, are left out.", "A reflectance is a flat surface's at normal incidence, and the colour is that of its mirror reflection in daylight. They and ε are means over polarisations. The film is free-standing and has that mean ε, and the sunlight is AM1.5G. The sphere is far smaller than the wavelength, and a value for a range is a mean over photon energy.", "The lowest plasmon is taken as the first energy at which ε₁ rises through zero with an ε₂ under 2, or under 5 if that zero is sharp. The strongest peak of energy loss can lie far higher."], "structure": {"cell": {"a": 6.83, "b": 11.835, "c": 7.961, "beta": 106.66}, "sites": [["Rb", "2a", 0, 0, 0], ["Rb", "4g", 0, 0.33, 0], ["Y", "4h", 0, 0.1662, 0.5], ["Zr", "2d", 0, 0.5, 0.5], ["S", "4i", 0.2448, 0, 0.6948], ["S", "8j", 0.2242, 0.34, 0.6931]], "relaxed_in": "r²SCAN+rVV10", "starting_structure": "a calculated one from the Alexandria database"}, "values": {"unscreened_plasma_energy_of_free_electrons_eV": 2.0, "least_unscreened_plasma_energy_over_polarisations_eV": 1.29, "polarisation_of_plasmon_and_onset": "in the direction in which the crystal conducts best", "lowest_plasmon_eV": 1.04, "interband_onset_eV": null, "width_of_clear_window_above_plasmon_eV": 2.07, "reflectance_percent": {"450 nm": 18, "550 nm": 16, "633 nm": 14, "650 nm": 13}, "permittivity_at_633_nm": {"ε1": 4.7, "ε2": 0.48}, "interband_ε2": {"0.5 eV": 0.84, "0.75 eV": 0.09, "1 eV": 0.0, "1.25 eV": 0.03, "1.5 eV": 0.32, "2 eV": 0.37, "3 eV": 0.45, "5 eV": 3.1}, "colour_CIELAB": {"L*": 47, "a*": 0, "b*": -6, "C*": 6}, "sunlight_absorbed_by_an_opaque_piece_percent": 79, "daylight_through_a_10_nm_film_percent": 88, "width_of_hyperbolic_range_eV": 0.34, "absorption_of_a_small_sphere_in_water_um2_per_um3": {"400 to 700 nm": 1.9, "700 to 1350 nm": 2.2}, "mean_interband_ε2_from_800_to_2500_nm": 0.15}, "ground_state": {"method": "r²SCAN+rVV10", "program": "dft", "energy_above_hull_meV_per_atom": 39, "magnetic_order": "none"}, "notes_on_the_results": {"notes": ["The free electrons' plasma energy is 2.00 eV (2.3 at 3° from a, 2.2 along b and 1.3 nearly perpendicular to the ab plane). The plasmon is given for light polarised in the direction in which the crystal conducts best. With the transitions between bands, the lowest plasmon lies at 1.04 eV, where that polarisation's ε₁ rises through zero and ε₂, with the free electrons' part, is 0.47.", "Up to 8 eV, the mean ε₂ of the transitions between bands has local peaks of 0.78 at 2.3 eV, 6.5 at 3.4 eV, 4.8 at 4.5 eV and 7.0 at 6.3 eV. For light polarised in the direction in which the crystal conducts best, the ε₂ of the transitions between bands is already over 1 at 0.3 eV, the lowest energy that is looked at, so no onset is given. But it falls under 1 higher up. Counting only energies below 5 eV, it stays there longest from 0.49 eV, and that stretch ends at 3.11 eV. It stays under 1 from the plasmon up to 3.11 eV, which is a clear window of 2.07 eV.", "At 633 nm, depending on the polarisation, the reflectance runs from 11 to 17%, a contrast of 6 points.", "Between 0.5 and 5 eV, a small sphere of it in water absorbs with its most prominent peak at 0.83 eV, where its cross-section for each volume is 63 μm² per μm³ and ε is −3.4 + 0.92i for the polarisation that absorbs most. The sphere's plasmon needs ε₁ near −3.5 and a small ε₂.", "From 0.66 eV to 1.00 eV the crystal is hyperbolic: ε₁ is negative for one polarisation and positive for another, and in both larger in size than ε₂. The loss matters least at 0.76 eV, where ε is −5.3 + 1.3i along a and 1.9 + 0.43i perpendicular to the ab plane. Its lower end is set by the positive ε₁, and just beyond it ε is 0.63 + 0.72i perpendicular to the ab plane. Its upper end is set by the negative ε₁, and just beyond it ε is −0.43 + 0.52i along a.", "The remaining notes are on the crystal's structure and ground state.", "The ground state's Fermi level lies about 0.4 eV above a gap of about 2.2 eV, with 1 electron between them for every 12 atoms."]}, "run_times": {"this_property": ["r²SCAN+rVV10 single point with independent-particle optics (12 atoms, 245 k-points, 151 bands, k·p interpolation between the k-points): 42 s on 16 vCPUs (AMD EPYC)."]}}